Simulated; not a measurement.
{"formula": "PdSe", "space_group": "P4_2/m", "property": "surface energy and work function", "of": {"face": "(0 0 1)", "termination": "half a plane of Pd, with 2 Se at 1.59 Å beneath it as cut"}, "method": {"name": "r²SCAN on a slab", "program": "dft", "known_error": "In our r²SCAN tests, work functions were 0.2 eV too low on average and up to 0.7 (37 faces of 16 crystals), and five elements' mean surface energies within 21% of measurement; compounds' are untested."}, "notes": ["The surface stress is rough: in our test on one face of a metal, it went from 0.8 to 1.9 N/m with the mesh and the thickness.", "The cut leaves half of one plane on each side, and a face that ends in a whole plane can have very different values.", "The cut breaks 13.0 Pd–Se (2.44 to 2.48 Å) bonds per nm², for the two new faces together.", "The slab is bare and stoichiometric. A learned potential (PET-OMat) chose its cut and starting positions, from which r²SCAN relaxed it. A reconstruction may have been missed, and no other thickness was tried."], "caution": "Some of these results are doubtful; see the notes after them.", "values": {"surface_energy_J_per_m2": 0.9, "work_function_eV": 5.25, "tensile_surface_stress_averaged_over_directions_N_per_m": 0.0, "outer_atoms_move_out_from_slab_middle_A": {"Pd": {"least": -1.4, "greatest": -1.16}}}, "structure": {"cell": {"a": 6.789, "c": 6.96}, "sites": [["Pd", "2c", 0, 0.5, 0], ["Pd", "2e", 0, 0, 0.25], ["Pd", "4j", 0.4683, 0.2599, 0], ["Se", "8k", 0.1935, 0.3077, 0.229]], "relaxed_in": "r²SCAN", "starting_structure": "a calculated one from the Materials Project", "slab": {"atoms": 64, "thickness_A": 13.9, "surface_cell": {"a": 6.79, "b": 13.58, "gamma": 90.0}}}, "ground_state": {"method": "r²SCAN", "program": "dft", "energy_above_hull_meV_per_atom": 0, "magnetic_order": "none"}, "notes_on_the_results": {"notes": ["Relaxing forms new Pd–Se bonds of 2.46 Å in place of severed ones.", "It moves Pd atoms by up to 1.8 Å, so the values are of a face that has rearranged, and may no longer end as it was cut.", "Another cut of this face gives 0.94 J/m², as the mean of its two sides.", "The remaining notes are on the crystal's structure and ground state.", "The ground state's bands, in r²SCAN, touch or overlap only slightly, and that functional can close a real gap."]}, "run_times": {"this_property": ["The learned potential PET-OMat, first guess at the structure, which DFT may not use (16 atoms): 11 s on 4 vCPUs (AMD EPYC).", "The learned potential PET-OMat, screening and relaxations of candidate slabs, 4 runs (at most 112 atoms): from 65 s (1 face) to 8.6 min (13 faces) on 16 vCPUs, summing to 14 min.", "r²SCAN relaxation in a fixed cell, 5 runs (cell with vacuum): from 2.1 min (32 atoms, 36 k-points, 9 steps) to 6.4 min (64 atoms, 18 k-points, 8 steps) on 16 vCPUs (AMD EPYC), summing to 20 min.", "r²SCAN single point, 9 runs: from 51 s (16 atoms, 640 k-points) to 3.6 min (64 atoms, 32 k-points, cell with vacuum) on 16 vCPUs (AMD EPYC), summing to 17 min.", "r²SCAN single point with band energies (64 atoms, 30 k-points, bands at 14 k-points, cell with vacuum): 2.7 min on 16 vCPUs (AMD EPYC).", "Together these used 14 vCPU-hours.", "These runs were for 5 cuts of its faces together."]}}